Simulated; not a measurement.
{"formula": "W2MoNiB3", "space_group": "Cmcm", "property": "orbital make-up of the electronic states", "method": {"name": "r²SCAN, with Löwdin's projections of the states", "program": "our DFT code", "known_error": "In our tests on 61 crystals, our DFT code and VASP agreed within 0.05 eV on a centre and 1 point on a share nine times in ten, but another choice of orbitals often changes a share by 10 to 60% of itself, and typically moves a centre by 0.1 eV, or by 0.3 for an early metal's d and 0.7 for a metal's p."}, "notes": ["Our DFT code projects the states on free atoms' orbitals, made orthogonal by Löwdin's method, and our own script averages over energy, so counts and shares are approximate.", "A shell's centre is the mean energy of the middle 80% of its filled states, over all its element's atoms, and its marks are the means around their 10% and 90% points. Its count includes its share of the bonds, so a formally empty shell has one too.", "Energies are from the Fermi level, and states are counted down to −12 eV, or −17 for W 5d, Mo 4d and B 2p. A shell may have gaps between its marks, so its centre is a mean and needn't be a level. Weight in a distant band can pull a mark far out, and the centre too.", "Densities of states are of both spins, and are converged to about 5%, except beside narrow peaks and in dips. Those at the Fermi level are averaged over about 0.1 eV, so beside a steep edge they take in its tail.", "The rest of the states lies in shells that aren't named, such as most elements' outer s, or in no orbital, as between the atoms. Most metals' empty p shells aren't projected on, so their neighbours' counts and shares take in part of that weight.", "These states are calculated without spin–orbit coupling, which would split W 5d."], "structure": {"cell": {"a": 3.189, "b": 8.395, "c": 10.723}, "sites": [["W", "8f", 0, 0.2877, 0.1079], ["Mo", "4c", 0, 0.0011, 0.25], ["Ni", "4a", 0, 0, 0], ["B", "4c", 0, 0.7081, 0.25], ["B", "8f", 0, 0.4122, 0.6035]], "relaxed_in": "r²SCAN", "starting_structure": "a calculated one, made by putting other elements into a structure from the Materials Project or the Crystallography Open Database and relaxing it with the learned potential PET-OMat"}, "values": {"filled_shells": {"W 5d": {"electrons_per_atom": 4.9, "centre_eV": -4.0, "lower_mark_eV": -7.9, "upper_mark_eV": -1.0}, "Mo 4d": {"electrons_per_atom": 5.2, "centre_eV": -4.01, "lower_mark_eV": -8.2, "upper_mark_eV": -1.2}, "Ni 3d": {"electrons_per_atom": 8.7, "centre_eV": -3.15, "lower_mark_eV": -5.4, "upper_mark_eV": -1.2}, "B 2p": {"electrons_per_atom": 2.6, "centre_eV": -5.49, "lower_mark_eV": -9.4, "upper_mark_eV": -2.5}}, "states_at_the_fermi_level_per_eV_per_atom": 0.29, "mean_states_per_eV_per_atom_in_ranges_from_the_fermi_level": {"−1.5 to 0 eV": 0.38, "−0.3 to 0 eV": 0.31, "0 to 0.3 eV": 0.31, "0 to 1.5 eV": 0.48}, "shares_at_the_fermi_level_percent": {"W 5d": 46, "Mo 4d": 22, "Ni 3d": 18, "B 2p": 11, "the rest": 4}, "states_at_the_fermi_level_per_eV_per_atom_of_its_element": {"W 5d": 0.47, "Mo 4d": 0.46, "Ni 3d": 0.36, "B 2p": 0.073}}, "ground_state": {"method": "r²SCAN", "program": "our DFT code", "energy_above_hull_meV_per_atom": 8, "magnetic_order": "none"}, "notes_on_the_results": {"notes": ["Within 1.5 eV of the Fermi level the density of states, per eV and atom and averaged over about 0.1 eV, is highest (0.75) at the upper end of that range. Within 1.5 eV of the Fermi level it is lowest (0.23) at −0.45 eV."]}, "run_times": {"this_property": ["Our DFT code, r²SCAN single point with density of states (14 atoms, 576 k-points, 2,904-point k-mesh for the density of states): 44 s on 16 vCPUs (AMD EPYC)."]}}